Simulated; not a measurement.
{"formula": "Pr2NiO4", "space_group": "Cmce", "property": "altermagnetism and spin splitting", "method": {"name": "r²SCAN+U (U = 2.4 eV on Ni)", "program": "our DFT code", "known_error": "Its classing of a given order agreed with a second analysis for all 137 antiferromagnets in our tests, and r²SCAN overstated the largest splitting by 40% in the one metal that we set against photoemission (Yang et al., arXiv:2405.12575)."}, "notes": ["These values belong to the calculated collinear order, which may well not be the real one, and another order would have others.", "In the calculated order, spins are opposed in all of the Ni–Ni pairs at 3.90 Å and in none at 5.40 Å. The real crystal's pattern can be another.", "The class leaves out the moments of the 4f electrons that are held in the core, and so holds only while those have no order of their own.", "The remaining notes are on the crystal's structure and ground state.", "Pr is calculated as trivalent, with its 4f electrons held in the core, so their moment and levels are left out. Its PAW file is pslibrary's, regenerated with an added f projector that was set by agreement with VASP.", "Pr's filled 4f level can really lie above the anions' bands, and narrow the gap greatly.", "In our tests on oxides of divalent Mn or Ni, the gap in r²SCAN with a U was mostly too narrow, by up to 1.8 eV.", "r²SCAN+U can choose the wrong magnetic order, or give one to a crystal that really has none."], "caution": "Some of these results are doubtful; see the notes after them.", "structure": {"cell": {"a": 5.401, "b": 12.328, "c": 5.614}, "sites": [["Pr", "8f", 0, 0.1362, 0.4849], ["Ni", "4a", 0, 0, 0], ["O", "8e", 0.25, 0.4849, 0.25], ["O", "8f", 0, 0.1775, 0.0576]], "relaxed_in": "r²SCAN+U (U = 2.4 eV on Ni)", "starting_structure": "a measured one from the Crystallography Open Database"}, "values": {"is_altermagnet_without_4f_moments": true, "largest_spin_moment_within_a_sphere_without_4f_moments_μB": 1.61, "wave_type": "d", "mean_splitting_in_the_top_1_eV_of_filled_states_eV": 0.015, "mean_splitting_in_the_bottom_1_eV_of_empty_states_eV": 0.024, "largest_splitting_in_those_filled_states_eV": 0.12, "is_clearly_below_other_sorts_of_order": false, "best_other_order_less_best_altermagnet_meV_per_magnetic_atom": -0.1}, "ground_state": {"method": "r²SCAN+U", "program": "our DFT code", "energy_above_hull_meV_per_atom": 11, "magnetic_order_without_4f_moments": "antiferromagnetic"}, "notes_on_the_results": {"notes": ["It is an altermagnet, of d-wave type. No translation or inversion takes one spin's atoms to the other's, but a twofold rotation does. So the two spins' bands are split, with a sign that changes across two surfaces through Γ. Of the orders that were searched, the best that isn't an altermagnet lies within 0.5 meV per Ni of it, which is too close to rank. That compares the best order of each sort on the structure and k-points of the search's rougher runs, and so leaves out what each gains by relaxing. The two oppose about the same shares of the near pairs of spins, so a list of orders by those shares may show them as one. An order that alternates from cell to cell is no altermagnet. For each of the 5 distinct ways to double the cell, the one that is most like this order was also run, with no atom moved from this order's own relaxed structure. The lowest of those, which alternates across the (010) planes, lies within 0.5 meV per Ni of it, which is too close to rank. The energy that is given for the best other order counts the lowest of the doubled cells too.", "The splittings leave out spin–orbit coupling, and are between each band and the same band of the other spin at its k-point. A mean splitting is over a mesh of 1,009 k-points that is skewed to keep off the planes where symmetry allows no splitting. The largest splitting found in the top 1 eV of the filled states is 0.12 eV, between −1.11 and −0.99 eV from the valence top, at a point near k = (0.07, 0.46, 0.24). Bands are paired in order of energy, which understates a splitting where they cross. Here k is in the reciprocal axes of the conventional cell."]}, "run_times": {"this_property": ["Our DFT code, r²SCAN+U single point with band energies (14 atoms, 200 k-points, bands at 504 k-points, spin-polarised): 33 s on 16 vCPUs (AMD EPYC).", "Our DFT code, r²SCAN+U single point, 6 runs (spin-polarised): from 15 s (14 atoms, 192 k-points) to 34 s (28 atoms, 96 k-points) on 16 vCPUs (AMD EPYC), summing to 2.4 min.", "Together these used 48 vCPU-minutes."]}}